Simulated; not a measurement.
{"material": "amorphous Co₇₉Zr₁₃Si₈", "nominal_atomic_percent": {"Co": 79.0, "Si": 8.0, "Zr": 13.0}, "how_its_cells_were_made": "The learned potential PET-OMat-S 1.0 cooled 4 melts of about 100 atoms (starting temperature 1900 to 2000 K) at 21 to 22 K/ps, with its pressure corrected to DFT's, to 45% of their starting temperature, and then to 300 K in a few ps. VASP, in r²SCAN at one k-point, with collinear spin from a ferromagnetic start, then relaxed each glass's atoms and volume at 0 K. So fast a quench leaves more disorder than a real glass has, and the composition may really crystallise or unmix.", "cell": "Number 4 of 4. One cell's values scatter about the glass's.", "atoms_in_the_cell": {"Co": 80, "Si": 8, "Zr": 13}, "structure": {"method": "A learned potential's quench, relaxed in r²SCAN by VASP.", "cubic_cell_side_angstrom": 10.769, "positions_angstrom": {"Co": [[5.33, 5.18, 7.71], [2.54, 3.23, 2.09], [9.37, 9.9, 0.03], [4.12, 3.74, 9.05], [10.64, 10.24, 8.68], [1.17, 0.18, 10.73], [2.01, 4.86, 9.1], [9.15, 1.24, 0.93], [9.53, 7.24, 6.03], [9.8, 0.48, 4.65], [6.26, 9.42, 2.7], [3.24, 8.44, 5.53], [0.75, 5.93, 6.87], [6.37, 5.08, 4.06], [4.13, 7.38, 1.52], [0.38, 1.11, 6.71], [10.24, 9.55, 6.32], [4.2, 5.64, 3.22], [7.92, 5.34, 0.31], [10.7, 8.0, 1.82], [6.02, 4.3, 10.21], [0.0, 4.06, 2.88], [1.66, 8.29, 3.44], [8.95, 7.5, 0.25], [7.73, 1.51, 5.44], [3.36, 1.6, 3.83], [2.27, 8.95, 1.08], [2.33, 2.08, 5.95], [1.74, 9.67, 7.01], [8.7, 9.48, 2.23], [3.94, 9.78, 7.98], [5.73, 0.49, 4.6], [5.84, 5.46, 1.54], [3.78, 0.2, 5.95], [6.88, 2.8, 3.78], [7.07, 0.14, 0.78], [0.61, 2.18, 1.41], [0.93, 2.07, 3.97], [8.96, 0.44, 7.13], [8.05, 2.9, 9.94], [9.8, 2.74, 5.45], [4.52, 6.01, 5.57], [7.33, 3.81, 6.08], [10.05, 5.8, 1.43], [5.9, 1.65, 9.99], [2.4, 2.44, 10.41], [7.68, 0.65, 3.0], [2.95, 0.89, 1.53], [3.66, 0.33, 10.1], [5.89, 10.08, 9.66], [4.51, 2.71, 0.68], [3.51, 4.85, 0.46], [2.06, 0.62, 8.45], [4.22, 1.56, 8.08], [9.26, 2.32, 3.1], [8.95, 4.79, 4.46], [8.13, 0.53, 9.36], [5.37, 1.13, 2.35], [5.55, 7.51, 3.88], [0.38, 3.58, 7.27], [10.7, 6.42, 4.04], [1.01, 4.32, 0.38], [2.84, 3.97, 4.27], [2.78, 4.55, 6.68], [0.4, 7.91, 8.0], [0.97, 7.96, 5.64], [2.08, 6.84, 10.4], [7.82, 4.65, 8.4], [6.98, 2.63, 1.3], [1.51, 10.54, 4.87], [2.32, 6.26, 4.94], [4.67, 6.29, 9.86], [5.43, 8.74, 6.04], [8.03, 4.41, 2.44], [4.05, 8.48, 10.1], [0.75, 4.38, 5.07], [10.16, 8.79, 4.07], [2.05, 9.23, 9.35], [8.76, 2.65, 7.63], [7.03, 6.51, 9.25]], "Si": [[5.72, 8.16, 8.32], [6.27, 2.97, 8.15], [0.2, 8.34, 10.29], [2.25, 2.81, 8.11], [4.75, 10.06, 0.98], [4.86, 3.46, 2.85], [9.38, 4.91, 6.7], [9.53, 3.6, 0.81]], "Zr": [[4.88, 3.01, 5.75], [7.08, 6.52, 6.29], [10.6, 2.09, 9.45], [3.78, 9.75, 3.45], [3.09, 7.09, 7.76], [0.37, 10.62, 2.43], [8.5, 8.64, 8.43], [6.29, 0.24, 7.3], [10.14, 5.63, 9.34], [8.14, 6.95, 3.03], [7.75, 9.45, 4.99], [6.59, 8.07, 0.46], [1.84, 5.99, 2.22]]}}, "density": {"method": "The volume that VASP's r²SCAN gave after the learned potential's quench.", "known_error": "Against 31 measured amorphous metals it was 3% high on average, and its root-mean-square error in a change was 9%.", "g_per_cm3": 8.15}}